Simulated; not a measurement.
{"formula": "MgAg2Ga", "space_group": "Fm-3m", "property": "surface energy and work function", "of": {"face": "(1 1 1)", "termination": "half a plane of Mg, with Ag at 0.93 Å beneath it as cut"}, "method": {"name": "r²SCAN on a slab", "program": "dft", "known_error": "In our r²SCAN tests, work functions were 0.2 eV too low on average and up to 0.7 (37 faces of 16 crystals), and five elements' mean surface energies within 21% of measurement; compounds' are untested."}, "notes": ["The surface stress is rough: in our test on one face of a metal, it went from 0.8 to 1.9 N/m with the mesh and the thickness.", "The cut leaves half of one plane on each side, and a face that ends in a whole plane can have very different values.", "The cut breaks 22.0 Mg–Ag (2.80 Å), 16.5 Ag–Ag (3.24 Å), 16.5 Mg–Ga (3.24 Å) and 11.0 Ag–Ga (2.80 Å) bonds per nm², for the two new faces together.", "The slab is bare and stoichiometric. A learned potential (PET-OMat) chose its cut and starting positions, from which r²SCAN relaxed it, with its middle held. A reconstruction may have been missed, and no other thickness was tried."], "values": {"surface_energy_J_per_m2": 0.98, "work_function_eV": 3.72, "tensile_surface_stress_averaged_over_directions_N_per_m": 1.2, "outer_atoms_move_out_from_slab_middle_A": {"Mg": -0.21}}, "structure": {"cell": {"a": 6.477}, "sites": [["Mg", "4a", 0, 0, 0], ["Ag", "8c", 0.25, 0.25, 0.25], ["Ga", "4b", 0.5, 0.5, 0.5]], "relaxed_in": "r²SCAN", "starting_structure": "a calculated one from the Open Quantum Materials Database", "slab": {"atoms": 32, "thickness_A": 15.0, "surface_cell": {"a": 4.58, "b": 7.93, "gamma": 90.0}}}, "ground_state": {"method": "r²SCAN", "program": "dft", "energy_above_hull_meV_per_atom": 8, "magnetic_order": "none"}, "notes_on_the_results": {"notes": ["Another cut of this face gives 0.99 J/m², as the mean of its two sides."]}, "run_times": {"this_property": ["The learned potential PET-OMat, first guess at the structure, which DFT may not use (4 atoms): 12 s on 4 vCPUs (AMD EPYC).", "The learned potential PET-OMat, screening and relaxations of candidate slabs, 3 runs (at most 112 atoms): from 29 s (1 face) to 3.5 min (8 faces) on 16 vCPUs (AMD EPYC), summing to 4.8 min.", "r²SCAN relaxation in a fixed cell, 5 runs (cell with vacuum): from 16 s (16 atoms, 64 k-points, 5 steps) to 45 s (40 atoms, 32 k-points, 4 steps) on 16 vCPUs (AMD EPYC), summing to 2.4 min.", "r²SCAN single point, 6 runs: from 20 s (20 atoms, 144 k-points, cell with vacuum) to 41 s (32 atoms, 84 k-points, cell with vacuum) on 16 vCPUs (AMD EPYC), summing to 3.0 min.", "r²SCAN single point, 4 runs: from 28 s (4 atoms, 2,592 k-points) to 47 s (4 atoms, 3,132 k-points) on 4 vCPUs, summing to 2.4 min.", "Together these used 2.9 vCPU-hours.", "These runs were for 5 cuts of its faces together."]}}